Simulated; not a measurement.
{"formula": "SrLaIr2Ga2", "space_group": "P-3m1", "property": "electric field gradients and quadrupole couplings", "method": {"name": "r²SCAN", "program": "dft", "known_error": "These runs use's own PAW data, which differ from the ground state's."}, "notes": ["The gradients are for atoms at rest. Vzz is the tensor's principal value of largest size. A coupling is the size of eQVzz/h, for the isotope's tabulated quadrupole moment Q (Stone, IAEA, INDC(NDS)-0833, 2021).", "Spin–orbit coupling is left out, which can move the gradients at and beside Ir. In our tests it moved some heavy elements' by next to nothing, and Bi's in Bi₂Se₃ by over half."], "caution": "Some of these results are doubtful; see the notes after them.", "values": {"sites": {"Sr": {"Vzz_1e21_V_per_m2": -6.73, "asymmetry": 0.0, "isotope": "87Sr", "quadrupole_coupling_size_MHz": 49.6, "highest_NQR_line_MHz": 8.27}, "La": {"Vzz_1e21_V_per_m2": -11.6, "asymmetry": 0.0, "isotope": "139La", "quadrupole_coupling_size_MHz": 57.8, "highest_NQR_line_MHz": 12.4}, "Ir": {"Vzz_1e21_V_per_m2": 22.1, "asymmetry": 0.0, "Vzz_axis": "along c", "isotope": "191Ir", "quadrupole_coupling_size_MHz": 436, "highest_NQR_line_MHz": 218}, "Ga": {"Vzz_1e21_V_per_m2": 14.2, "asymmetry": 0.0, "isotope": "69Ga", "quadrupole_coupling_size_MHz": 58.8, "highest_NQR_line_MHz": 29.4}}}, "structure": {"cell": {"a": 4.285, "c": 8.677}, "sites": [["Sr", "1a", 0, 0, 0], ["La", "1b", 0, 0, 0.5], ["Ir", "2d", "1/3", "2/3", 0.2735], ["Ga", "2d", "1/3", "2/3", 0.7449]], "relaxed_in": "r²SCAN", "starting_structure": "a calculated one from the Alexandria database"}, "ground_state": {"method": "r²SCAN", "program": "dft", "energy_above_hull_meV_per_atom": 20, "magnetic_order": "none"}, "notes_on_the_results": {"notes": ["By Löwdin's projections in the DFT code, Ir's d orbitals hold 8.18 electrons, and dxy + dx²−y² − (dxz + dyz)/2 − dz² is −0.16, with z along the axis of Vzz. These counts move charge from anions to cations, so they compare only between sites with like neighbours, and to about 0.03 electron. A positive imbalance makes Vzz more positive, but uneven p orbitals, which aren't counted, often outweigh it.", "The gradient at Ir is less sure than the known error says.", "At Sr, La and Ga, a coarser mesh of k-points may change the gradient by up to a quarter, or by 0.04 × 10²¹ V/m² where it is small."]}, "run_times": {"this_property": ["r²SCAN single point with electric field gradients (6 atoms, 3,630 k-points): 82 s on 4 vCPUs (Intel Xeon).", "r²SCAN single point with electric field gradients on a coarser k-mesh as a check (6 atoms, 1,800 k-points): 19 s on 4 vCPUs (Intel Xeon).", "r²SCAN single point (6 atoms, 882 k-points): 17 s on 4 vCPUs (AMD EPYC).", "Together these used 7.9 vCPU-minutes."]}}